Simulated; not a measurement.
{"formula": "AgCu2AsS4", "space_group": "I-42m", "property": "point defect", "of": {"defect": "interstitial S"}, "method": {"name": "HSE06 supercell at one k-point, with the atoms held where r²SCAN left them after a search in PBEsol, and corrected for its size", "program": "VASP 6.6.1, with our DFT code for the band gap and the permittivities, our DFT code for the step to the valence-band top, and pydefect 0.10.1 for the correction", "known_error": "This sort of defect wasn't checked systematically, but donors' levels deeper than 0.1 eV were 0.3 eV from measured ones on average, and anion vacancies' 0.5 eV. Any check of this hybrid's levels against measurement, here or in the notes, used r²SCAN's step from the supercell's highest filled level to the valence-band top. None was repeated with the hybrid's own step, which is used here. That step is calculated in our DFT code, and is taken to be the same in VASP."}, "notes": ["Charges from +2 to −2 were calculated, in a supercell of 48 atoms whose images lie 10.1 Å apart. There, at one mean-value k-point, away from Γ, VASP relaxed 18 defect structures with PBEsol, and then, with r²SCAN, the best at each charge that the defect held. A relaxation stops, often at its first step in the second functional, once it is predicted to gain under 4 meV more in the first or 8 meV in the second, and that gain is counted. One that runs out of steps may have up to 50 meV left. The size correction (after Kumagai and Oba) uses a static permittivity of 12.1 to 13.4 by axis, from our DFT code's perturbation theory with r²SCAN. That functional gives this crystal a direct gap of only 0.41 eV, so the permittivity is a rough one, from a coarse k-mesh that avoids the points of high symmetry.", "Each charge's spin was chosen at a k-point that splits degenerate levels, and in PBEsol unless another came close there, so a higher one may be the true one. Only its likeliest places were calculated, so a lower one may have been missed. Only the nearest neighbours are listed, so longer bonds may be left out.", "The remaining notes are on the crystal's structure and ground state.", "r²SCAN puts Cu's and Ag's filled d levels too high, so such a compound's gap is typically 0.6 to 1.1 eV too narrow, and can close."], "values": {"host_band_gap_eV": 1.2, "stable_charges": [1, 0], "transition_levels": [{"charges": "+1/0", "above_valence_band_eV": 0.32, "below_conduction_band_eV": 0.88}]}, "structure": {"cell": {"a": 5.53, "c": 10.172}, "sites": [["Ag", "2a", 0, 0, 0], ["Cu", "4d", 0, 0.5, 0.25], ["As", "2b", 0, 0, 0.5], ["S", "8i", 0.2265, 0.2265, 0.3661]], "relaxed_in": "r²SCAN", "starting_structure": "a calculated one from the Alexandria database"}, "ground_state": {"method": "r²SCAN", "program": "our DFT code", "energy_above_hull_meV_per_atom": 21, "magnetic_order": "none"}, "notes_on_the_results": {"notes": ["VASP then ran HSE06 on three of the defect's structures and on the perfect cell, with the atoms held. Those are the states that were stable in r²SCAN or might become so, and the hybrid hasn't tested any other charge. The valence-band top is the perfect cell's highest level, moved by HSE06's own step from its k-point to the true top, and the gap of 1.2 eV is HSE06's by our DFT code. The step from the perfect cell's highest filled level to the valence-band top is 0.33 eV, by two HSE06 runs in our DFT code on r²SCAN's structures: the perfect supercell at its one k-point, and the crystal's own cell on a k-mesh. Having only one k-point shifts that level, usually downwards through the exact exchange, and counting the step from it cancels that error.", "As the Fermi level rises through the gap, the defect's charge goes from +1 to 0. (+1/0) lies 0.32 eV above the valence-band top and 0.88 eV below the conduction-band bottom. No negative state was found to be stable in the gap.", "Counting from the valence-band top, the study from r²SCAN's energies, in the same gap, has (+1/0) at 0.57 eV.", "At a charge of 0, it has 1 S at 2.00 Å and 2 Cu at 2.26 to 2.41 Å, and one S atom has moved 0.9 Å away from it. At a charge of +1, with one unpaired electron and 69% of the atoms' spin on two S and two Cu, it has 1 S at 1.99 Å and 2 Cu at 2.30 to 2.38 Å, and one S atom has moved 0.8 Å away from it."]}, "run_times": {"this_property": ["Our DFT code, r²SCAN single point (8 atoms, 75 k-points): 4 s on 4 vCPUs (AMD EPYC 9R45).", "Our DFT code, HSE06 single point with band energies (8 atoms, 5×5×5 k-mesh, bands at 1 k-point): 59 s on 16 vCPUs (AMD EPYC).", "Our DFT code, r²SCAN single point with band energies (8 atoms, 147 k-points, bands at 4 k-points): 10 s on 4 vCPUs (AMD EPYC).", "Our DFT code, r²SCAN DFPT permittivity and Born charges with their ground state (8 atoms, 75 k-points): 13 min on 4 vCPUs (Intel Xeon Platinum 8488C).", "Our DFT code, r²SCAN DFPT Γ-point phonons with their ground state (8 atoms, 75 k-points): 22 min on 4 vCPUs (Intel Xeon 6975P-C).", "pydefect, finite-size charge corrections, 19 runs: 1 to 3 s each on 4 vCPUs, summing to 37 s.", "Our DFT code, HSE06 single point of the perfect supercell for the step to the valence-band top (48 atoms, 1 k-point): 21 s on 16 vCPUs (Intel Xeon).", "Our DFT code, HSE06 single point with band edges for the step to the valence-band top (8 atoms, 125 k-points): 21 s on 16 vCPUs (Intel Xeon).", "Its runs, timed or not, include those on the perfect crystal, and the semilocal search for the defect's structures."]}}